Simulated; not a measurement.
{"material": "amorphous As₂₉Ge₂₈Te₂₃Se₂₀", "family": "selector and phase-change alloys", "design": {"base": "As", "second": "Se", "second_percent": 20, "third": "Te", "third_percent": 23, "fourth": "Ge", "fourth_percent": 28}, "nominal_atomic_percent": {"As": 29.0, "Ge": 28.0, "Se": 20.0, "Te": 23.0}, "method": "One cell of this glass, which learned potentials quenched from the melt and DFT then relaxed. One cell's values scatter about the glass's. The melts were cooled under a load, which was chosen to bring six trial glasses near their measured densities. So fast a quench leaves more disorder than a real glass has, and the composition may really crystallise or unmix. VASP then calculated the cells in r²SCAN+rVV10 at one k-point, without spin. A cell counts as relaxed if no force is over 0.15 eV/Å. A learned potential proposes how the ions follow a strain or a field, and directions in which it slides are pinned. That can leave one cell's modulus a fifth too high. The moduli are Voigt's averages, an upper bound. Neighbours are counted within 0.4 Å of the sum of their covalent radii but not across four-membered rings, and their means are over the atoms. The mean bond length averages each kind of bond's median. The formation energy is from the elements' crystals and molecules, whose runs had their own cutoff and k-meshes, with no correction. The electrons' responses are plain r²SCAN's. The spectrum is of independent electrons on a finer mesh, with the empty bands raised by HSE06's shift. Tauc's line is fitted where α is 100,000 to 400,000 per cm. The index is at 1550 nm, from that spectrum alone. The index leaves out the defects' absorption, below the Tauc gap or under 0.25 eV in r²SCAN. A nearly gapless cell's index can be a fifth from the others'.", "check_against_measurements": {"summary": "Against measurements on chalcogenide films and glasses, this method's mean error, and its root-mean-square error in a change, were: density 3% low and 4% (32 cases, and 1 with no value); Young's modulus 14% low and 20% (32 cases); index 7% high and 11% (18 cases); dielectric constant κ 4% high and 24% (8 cases, and 2 with no value); Tauc gap 22% low and 29% (27 cases). Over amorphous materials of all sorts, they were 1% high and 2% for 50 bond lengths, and 1% high and 13% for 53 coordination numbers. Between like materials the Tauc gap did no better than predicting no change. There were too few cases to judge dielectric constant κ. No formation energy or thermal conductivity was compared.", "properties": {"density": {"bar": "met", "least_change_taken_as_resolved": "10%"}, "Young's modulus": {"bar": "missed, with an error in a change of 20%, against a bar of 13% and 44% for predicting no change", "least_change_taken_as_resolved": "22%"}, "refractive index": {"bar": "missed, with an error in a change of 11%, against a bar of 3.5% and 22% for predicting no change", "least_change_taken_as_resolved": "13%"}, "mean bond length": {"bar": "missed, with an error in a change of 2.7% among films, against a bar of 2% and 22% for predicting no change", "least_change_taken_as_resolved": "4%"}, "mean coordination number": {"bar": "missed, with an error in a change of 13% (15% among films), against a bar of 10% and 69% for predicting no change", "least_change_taken_as_resolved": "17%"}}, "failed": {"Tauc gap, between like materials": "an error in a change of 29%, against a bar of 9% and 24% for predicting no change"}}, "atoms_in_the_cell": {"As": 28, "Ge": 27, "Se": 19, "Te": 22}, "density_g_per_cm3": 4.954, "youngs_modulus_gpa": 24.314, "mean_coordination": 2.833, "mean_bond_length_angstrom": 2.528, "formation_energy_ev_per_atom": 0.002, "bulk_modulus_gpa": 17.322, "shear_modulus_gpa": 9.602, "failures": [], "structure_from_the_learned_potential": {"cubic_cell_side_angstrom": 14.08, "positions_angstrom": {"As": [[2.008, 12.855, 12.362], [3.725, 5.602, 1.044], [10.813, 12.78, 9.4], [7.115, 2.506, 4.863], [7.951, 10.396, 7.02], [2.629, 4.049, 9.849], [5.978, 13.015, 5.09], [10.549, 6.55, 9.66], [13.65, 13.406, 12.109], [5.557, 10.085, 4.237], [8.547, 6.195, 11.084], [7.911, 9.397, 4.69], [1.991, 6.753, 2.434], [13.822, 1.681, 11.28], [10.307, 10.128, 7.729], [9.09, 3.872, 5.417], [0.114, 2.727, 13.516], [1.86, 2.779, 7.878], [10.575, 8.199, 6.217], [11.671, 11.677, 6.34], [5.375, 3.913, 5.881], [4.176, 2.11, 7.234], [12.951, 13.062, 8.143], [10.685, 13.826, 11.64], [4.364, 4.089, 3.645], [9.261, 6.542, 7.598], [8.383, 5.538, 3.662], [7.136, 7.054, 5.2]], "Ge": [[13.421, 10.879, 2.737], [11.451, 4.239, 9.651], [13.531, 10.094, 6.488], [7.614, 8.283, 8.304], [0.67, 8.528, 11.029], [11.14, 8.458, 1.96], [5.106, 0.899, 11.283], [4.279, 0.08, 3.683], [9.495, 6.251, 13.399], [4.054, 7.952, 9.716], [12.497, 4.248, 12.589], [10.741, 0.041, 2.705], [2.124, 1.999, 11.058], [11.165, 3.989, 1.607], [5.702, 10.06, 13.798], [13.587, 8.772, 1.241], [2.126, 3.457, 4.403], [8.419, 0.341, 10.932], [7.127, 0.654, 6.45], [5.658, 13.968, 8.4], [5.312, 7.727, 3.668], [7.436, 13.095, 13.811], [5.597, 11.196, 2.014], [2.143, 10.452, 11.764], [13.078, 0.602, 0.117], [3.17, 7.112, 13.265], [10.198, 0.792, 8.197]], "Se": [[4.594, 12.31, 6.891], [3.196, 6.943, 4.505], [5.331, 12.421, 13.025], [9.385, 13.99, 6.145], [7.457, 1.284, 12.938], [5.688, 6.922, 1.448], [13.586, 4.894, 10.503], [12.904, 7.773, 6.68], [4.734, 6.592, 11.571], [10.519, 3.3, 11.65], [5.425, 7.311, 7.884], [11.891, 6.334, 13.59], [7.38, 12.868, 2.114], [0.926, 6.773, 12.676], [3.478, 12.413, 2.294], [3.533, 1.957, 12.93], [1.351, 4.573, 6.37], [10.789, 1.173, 0.446], [8.467, 2.072, 9.293]], "Te": [[5.15, 3.317, 9.523], [10.955, 6.226, 3.452], [12.238, 9.175, 11.12], [0.562, 4.512, 2.603], [1.135, 10.706, 4.628], [3.019, 9.619, 0.071], [2.179, 0.911, 5.072], [11.953, 2.647, 7.652], [1.631, 7.555, 8.799], [2.714, 13.729, 9.933], [7.377, 12.373, 9.75], [4.295, 10.44, 10.29], [8.952, 8.52, 0.533], [13.596, 13.636, 2.51], [10.971, 2.588, 3.958], [4.881, 2.045, 2.12], [8.626, 4.211, 0.646], [13.001, 10.513, 13.419], [9.637, 11.835, 13.025], [0.564, 11.123, 8.598], [8.041, 8.773, 10.823], [10.916, 10.569, 3.53]]}}, "structure_relaxed_by_dft": {"cubic_cell_side_angstrom": 14.102, "positions_angstrom": {"As": [[2.008, 12.906, 12.493], [3.676, 5.561, 1.088], [10.857, 12.805, 9.391], [7.144, 2.557, 4.922], [8.002, 10.495, 6.916], [2.65, 4.111, 9.919], [5.989, 12.99, 5.098], [10.56, 6.593, 9.614], [13.702, 13.419, 12.103], [5.582, 10.106, 4.241], [8.531, 6.245, 10.999], [7.958, 9.401, 4.598], [1.951, 6.749, 2.484], [13.842, 1.687, 11.298], [10.352, 10.215, 7.718], [9.135, 3.88, 5.577], [0.002, 2.748, 13.548], [1.94, 2.748, 7.935], [10.604, 8.286, 6.199], [11.778, 11.715, 6.325], [5.415, 3.963, 5.939], [4.301, 2.149, 7.376], [13.037, 13.09, 8.108], [10.715, 13.9, 11.606], [4.375, 4.045, 3.685], [9.217, 6.628, 7.563], [8.396, 5.477, 3.752], [7.152, 7.083, 5.197]], "Ge": [[13.48, 10.89, 2.64], [11.418, 4.248, 9.593], [13.618, 10.096, 6.489], [7.621, 8.412, 8.264], [0.657, 8.591, 10.986], [11.181, 8.466, 1.883], [5.076, 0.913, 11.434], [4.251, 0.005, 3.755], [9.427, 6.348, 13.344], [4.083, 7.96, 9.737], [12.405, 4.261, 12.582], [10.892, 14.061, 2.829], [2.129, 2.048, 11.151], [11.119, 4.142, 1.628], [5.704, 9.983, 13.85], [13.683, 8.772, 1.092], [2.125, 3.375, 4.42], [8.437, 0.335, 10.923], [7.102, 0.65, 6.482], [5.655, 13.961, 8.448], [5.304, 7.73, 3.677], [7.471, 13.101, 13.83], [5.603, 11.181, 2.006], [2.126, 10.487, 11.823], [13.041, 0.552, 0.092], [3.109, 7.091, 13.321], [10.188, 0.776, 8.164]], "Se": [[4.642, 12.259, 6.941], [3.213, 6.886, 4.536], [5.426, 12.333, 12.973], [9.355, 13.947, 6.135], [7.48, 1.279, 12.962], [5.629, 6.928, 1.432], [13.549, 4.869, 10.517], [12.916, 7.79, 6.711], [4.729, 6.616, 11.659], [10.453, 3.301, 11.582], [5.464, 7.38, 7.877], [11.822, 6.38, 13.557], [7.412, 12.841, 2.116], [0.859, 6.844, 12.685], [3.493, 12.444, 2.216], [3.483, 1.961, 13.076], [1.447, 4.532, 6.408], [10.751, 1.0, 0.565], [8.432, 2.058, 9.244]], "Te": [[5.179, 3.382, 9.666], [10.937, 6.276, 3.498], [12.234, 9.258, 11.074], [0.459, 4.57, 2.742], [1.164, 10.561, 4.54], [2.99, 9.584, 0.131], [2.187, 0.843, 5.191], [12.008, 2.585, 7.669], [1.671, 7.552, 8.795], [2.767, 13.766, 10.065], [7.448, 12.343, 9.74], [4.309, 10.443, 10.365], [8.925, 8.626, 0.51], [13.773, 13.645, 2.452], [10.878, 2.648, 3.914], [4.945, 1.96, 2.219], [8.596, 4.314, 0.597], [12.941, 10.561, 13.408], [9.647, 11.861, 12.941], [0.733, 11.193, 8.537], [8.085, 8.845, 10.797], [10.942, 10.613, 3.428]]}}, "run_times": ["melt and quench on a learned NEP in LAMMPS, and an anneal on PET-MAD-S 1.6, 6 runs (96 to 104 atoms): 746 to 1,380 s each on 4 vCPUs (AMD EPYC, Intel Xeon).", "r²SCAN+rVV10 relaxation in VASP, 6 runs (96 to 104 atoms): 460 to 1,105 s each on 16 vCPUs (AMD EPYC, Intel Xeon).", "r²SCAN response to a field in VASP, 4 runs (96 to 104 atoms): 1,683 to 3,593 s each on 16 vCPUs (AMD EPYC).", "r²SCAN+rVV10 force constants in VASP, 4 runs (96 to 104 atoms): 600 to 730 s each on 16 vCPUs (AMD EPYC).", "r²SCAN+rVV10 elastic constants in VASP, 6 runs (96 to 104 atoms): 670 to 1,202 s each on 16 vCPUs (AMD EPYC, Intel Xeon).", "HSE06 levels in VASP, 4 runs (96 to 104 atoms): 177 to 238 s each on 16 vCPUs (AMD EPYC, Intel Xeon).", "r²SCAN optical spectrum in VASP, 4 runs (96 to 104 atoms): 399 to 735 s each on 16 vCPUs (AMD EPYC, Intel Xeon)."]}